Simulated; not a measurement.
{"formula": "Y3Ir2Pd", "space_group": "P4/mmm", "property": "magnetic ground state among collinear orders", "method": {"name": "r²SCAN", "program": "dft", "known_error": "On metals with no moment on V to Ni or in an f shell in our tests, it told rightly whether a magnet has a net moment or is an antiferromagnet in 4 of 7, gave moments to 7 of 18 that have no magnetic order, and made weak magnets' moments several times too large. Its competing phases and elements may have used any of our builds. Put on one zero, their energies agreed within 0.13 meV per atom in nine of ten, but about one magnetic run in fifty ended in another state."}, "notes": ["The moments are spins alone, and a site's is that within a sphere whose radius is about 0.4 of its atom's shortest bond.", "The values with spin–orbit coupling rest on a further run, with no atom moved and the spins started along c. All the others leave it out."], "caution": "Some of these results are doubtful; see the notes after them.", "structure": {"cell": {"a": 3.403, "c": 10.59}, "sites": [["Y", "1a", 0, 0, 0], ["Y", "2g", 0, 0, 0.3257], ["Ir", "2h", 0.5, 0.5, 0.1665], ["Pd", "1d", 0.5, 0.5, 0.5]], "relaxed_in": "r²SCAN", "starting_structure": "a calculated one from the Alexandria database"}, "values": {"magnetic_order": "antiferromagnetic", "kind_of_order_is_decided_in_this_method": false, "net_moment_μB_per_formula_unit": 0.0, "site_moments_μB": {"Ir": [0.24, -0.24]}, "with_spin_orbit": {"sizes_of_spin_moments_μB": {"Ir": 0.22}}, "without_it_on_the_same_k_points": {"sizes_of_spin_moments_μB": {"Ir": 0.26}}, "list_of_orders": [{"order": "the ground state's order (spins opposed in all of the Ir–Ir pairs at 3.52 Å and none at 7.05 Å)", "energy_meV_per_magnetic_atom": -1.1}, {"order": "parallel spins", "energy_meV_per_magnetic_atom": 0}, {"order": "spins opposed in all of the Ir–Ir pairs at 3.52 Å and all at 7.05 Å", "energy_meV_per_magnetic_atom": 1.4}, {"order": "spins opposed in none of the Ir–Ir pairs at 3.52 Å and all at 7.05 Å", "energy_meV_per_magnetic_atom": 1.5}]}, "ground_state": {"method": "r²SCAN", "program": "dft", "energy_above_hull_meV_per_atom": 13}, "notes_on_the_results": {"notes": ["By their coarse meshes of k-points, the list's energies can be several meV off.", "Another structure of this formula, one from Alexandria in space group Cmmm, lies 5 meV per atom below the crystal.", "The magnetic order is undecided, since the lowest states are too close to rank with confidence. One of them has a net moment of 0.3 μB per formula unit, and the values are for another. Spins are parallel out to 3.40 Å, and opposed in all of the Ir–Ir pairs at 3.53 Å and in none at 4.81 Å. The spins form (001) layers 3.5 to 7.1 Å apart, two up and two down. DFT often gives a metal weak moments that the real one lacks, so this one's may not be real.", "This is the lowest state found from 13 collinear starts. The list's distances and energies, per Ir, are from rougher runs with fewer k-points, on the structure relaxed from parallel spins. With the two compared states relaxed and with the full k-points, this state lies 1.6 meV per Ir below parallel spins. The list leaves out the state without moments, which lies at +7.7."]}}